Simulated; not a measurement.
{"formula": "RbTmO2", "space_group": "R-3m", "property": "point defect", "of": {"defect": "Rb on Tm's site"}, "method": {"name": "DD-RSH-CAM supercell at one k-point, with the atoms held where r²SCAN left them after a search in PBEsol, and corrected for its size", "program": "VASP 6.6.1, with our DFT code for the band gap and the permittivities, and pydefect 0.10.1 for the correction"}, "notes": ["Charges from 0 to −2 were calculated, in a supercell of 48 atoms whose images lie 9.6 Å apart. There, at one mean-value k-point, away from Γ, VASP relaxed eight defect structures with PBEsol, and then, with r²SCAN, the best at each charge that the defect held. A relaxation stops, often at its first step in the second functional, once it is predicted to gain under 4 meV more in the first or 8 meV in the second, and that gain is counted. One that runs out of steps may have up to 50 meV left. The size correction (after Kumagai and Oba) uses a static permittivity of 9.8 to 15.9 by axis.", "Only the nearest neighbours are listed, so longer bonds may be left out.", "In our tests on nine oxides of Zn, Cd or main-group metals, DD-RSH-CAM's gap was always wider than the measured one, by 0.7 eV on average. So this gap may be too wide, and levels may lie nearer one edge or both than is given.", "The remaining notes are on the crystal's structure and ground state.", "Tm is calculated as trivalent, with its 4f electrons held in the core, so their moment and levels are left out. Its PAW file is pslibrary's, regenerated with an added f projector that was set by agreement with VASP.", "Tm's empty 4f level may really lie below the conduction band, and narrow the gap.", "The gap in r²SCAN is usually too narrow, unless a real 4f level lies inside it."], "caution": "Some of these results are doubtful; see the notes after them.", "values": {"host_band_gap_eV": 6.8, "stable_charges": [0, -1, -2], "further_charges_may_be_stable": true, "transition_levels": [{"charges": "0/-1", "above_valence_band_eV": null, "below_conduction_band_eV": null}, {"charges": "-1/-2", "above_valence_band_eV": 2.68, "below_conduction_band_eV": 4.12}]}, "structure": {"cell": {"a": 3.413, "c": 19.455}, "sites": [["Rb", "3a", 0, 0, 0], ["Tm", "3b", 0, 0, 0.5], ["O", "6c", 0, 0, 0.2244]], "relaxed_in": "r²SCAN", "starting_structure": "a measured one from the Crystallography Open Database"}, "ground_state": {"method": "r²SCAN", "program": "our DFT code", "energy_above_hull_meV_per_atom": 0, "magnetic_order_without_4f_moments": "none"}, "notes_on_the_results": {"notes": ["VASP then ran DD-RSH-CAM on three of the defect's structures and on the perfect cell, with the atoms held. Those are the states that were stable in r²SCAN or might become so, and the hybrid hasn't tested any other charge. The valence-band top is the perfect cell's highest level, moved by r²SCAN's step from its k-point to the true top, and the gap of 6.8 eV is DD-RSH-CAM's by our DFT code. The 4f electrons of Tm are held in the core, so any band edge, level or trapping that they would bring is left out. DD-RSH-CAM's share of exact exchange falls from 100% at short range to 29% at long range, which is the inverse of the crystal's electronic permittivity, and is half way between at 0.3 Å.", "As the Fermi level rises through the gap, the defect's charge goes from 0 to −1, then −2. (0/−1) isn't settled: at a charge of 0, a further hole may well be held like the one before it, but this method can't show by how much. (−1/−2) lies 2.68 eV above the valence-band top and 4.12 eV below the conduction-band bottom. It isn't known whether the defect can turn positive.", "Counting from the valence-band top, the study from r²SCAN's energies, in HSE06's gap of 5.2 eV, has (0/−1) not settled; (−1/−2) at 1.74 eV. That puts (−1/−2) 3.42 eV below HSE06's conduction-band bottom. That study's energy at a charge of −1 isn't plain r²SCAN's, whose self-interaction tends to spread a carrier. The trapped hole's energy is taken from its orbital, as calculated in the same structure without that carrier.", "At a charge of −2, it has 6 O at 2.64 Å, where Tm had 6 O at 2.27 Å. At a charge of −1, with one unpaired electron and 82% of the atoms' spin on one O, it has 6 O at 2.55 to 2.67 Å, where Tm had 6 O at 2.27 Å.", "With self-interaction taken out, the study in r²SCAN traps a hole 1.74 eV from the valence-band top, at a charge of −1. Methods can differ by half an eV or more on such a carrier, even on one structure.", "Another form of this crystal is 2 meV per atom lower, so this one may be unstable to a distortion that this supercell can't hold."], "on_the_method": {"known_error": "This sort of defect wasn't checked systematically, but donors' levels deeper than 0.1 eV were 0.4 eV from measured ones on average, and anion vacancies' 0.2 eV."}}, "run_times": {"this_property": ["Our DFT code, r²SCAN DFPT permittivity and Born charges with their ground state (4 atoms, 196 k-points, 256-point k-mesh for the field's response in a reduced basis, 672-point k-mesh for the sum of the electric susceptibility): 91 s on 4 vCPUs (AMD EPYC).", "Our DFT code, RPA@r²SCAN dielectric matrix at one q-point with its ground state (4 atoms, 16 k-points, 587 empty bands, 150 eV screening cutoff): 7 s on 4 vCPUs (Intel Xeon).", "Our DFT code, DD-RSH-CAM single point (4 atoms, 100 k-points): 10 s on 16 vCPUs (Intel Xeon).", "Our DFT code, DD-RSH-CAM's screened stand-in single point with band energies (4 atoms, 100 k-points, bands at 1 k-point): 16 s on 16 vCPUs (Intel Xeon).", "Our DFT code, r²SCAN single point (4 atoms, 196 k-points): 5 s on 4 vCPUs (Intel Xeon).", "Our DFT code, HSE06 single point with band energies (4 atoms, 100 k-points, bands at 1 k-point): 30 s on 16 vCPUs (Intel Xeon).", "Our DFT code, r²SCAN single point with band energies (4 atoms, 432 k-points, bands at 4 k-points): 6 s on 4 vCPUs (Intel Xeon).", "Our DFT code, r²SCAN DFPT Γ-point phonons, permittivity and Born charges with their ground state (4 atoms, 196 k-points, 256-point k-mesh for the field's response in a reduced basis, 672-point k-mesh for the sum of the electric susceptibility): 2.7 min on 4 vCPUs (Intel Xeon).", "pydefect, finite-size charge corrections, 16 runs: 2 to 4 s each on 4 vCPUs, summing to 39 s.", "Its runs, timed or not, include those on the perfect crystal, and the semilocal search for the defect's structures."]}}